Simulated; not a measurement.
{"formula": "HgCd3S4", "space_group": "P-43m", "property": "point defect", "of": {"defect": "Cd on Hg's site"}, "method": {"name": "HSE06 supercell at one k-point, with the atoms held where r²SCAN+rVV10 left them after a search in PBEsol, and corrected for its size", "program": "VASP 6.6.1, with our DFT code for the band gap and the permittivities, and pydefect 0.10.1 for the correction", "known_error": "This sort of defect wasn't checked systematically, but donors' levels deeper than 0.1 eV were 0.3 eV from measured ones on average, and anion vacancies' 0.5 eV."}, "notes": ["Charges from +2 to −2 were calculated, in a supercell of 48 atoms whose images lie 10.2 Å apart. There, at one mean-value k-point, away from Γ, VASP relaxed 16 defect structures with PBEsol, and then, with r²SCAN+rVV10, the best at each charge that the defect held. A relaxation stops, often at its first step in the second functional, once it is predicted to gain under 4 meV more in the first or 8 meV in the second, and that gain is counted. One that runs out of steps may have up to 50 meV left. The size correction (after Kumagai and Oba) uses a static permittivity of 11.4.", "VASP then ran HSE06 on one of the defect's structures and on the perfect cell, with the atoms held. Those are the states that were stable in r²SCAN or might become so, and the hybrid hasn't tested any other charge. The valence-band top is the perfect cell's highest level, moved by r²SCAN's step from its k-point to the true top, and the gap of 1.7 eV is HSE06's by our DFT code. These values leave out spin–orbit coupling, which hardly changes the ground state's gap.", "An electron that might trap itself beside it wasn't sought. Only the nearest neighbours are listed, so longer bonds may be left out.", "The remaining notes are on the crystal's structure and ground state.", "Without spin–orbit coupling, a narrow gap in r²SCAN+rVV10 of a compound of Sb, Te, Hg or Tl can be too wide as well as too narrow."], "values": {"host_band_gap_eV": 1.66, "stable_charges": [0], "transition_levels": []}, "structure": {"cell": {"a": 5.861}, "sites": [["Hg", "1a", 0, 0, 0], ["Cd", "3c", 0, 0.5, 0.5], ["S", "4e", 0.2518, 0.2518, 0.2518]], "relaxed_in": "r²SCAN+rVV10", "starting_structure": "a calculated one from the Alexandria database"}, "ground_state": {"method": "r²SCAN+rVV10", "program": "our DFT code", "energy_above_hull_meV_per_atom": 15, "magnetic_order": "none"}, "notes_on_the_results": {"notes": ["The defect is neutral at every Fermi level, with no level found in the gap. No positive state was found to be stable in the gap. No negative state was found to be stable in the gap.", "Counting from the valence-band top, the study from r²SCAN+rVV10's energies, in the same gap, has no level in the gap.", "At a charge of 0, it has 4 S at 2.53 Å, where Hg had 4 S at 2.56 Å."]}, "run_times": {"this_property": ["Our DFT code, r²SCAN single point, 2 runs (8 atoms): 5 s (54 k-points) and 10 s (256 k-points) on 4 vCPUs (AMD EPYC).", "Our DFT code, r²SCAN single point with band energies, 3 runs (8 atoms): from 6 s (5×5×5 k-mesh, bands at 4 k-points) to 8 s (54 k-points, bands at 19 k-points) on 4 vCPUs (AMD EPYC), summing to 21 s.", "Our DFT code, HSE06 single point (8 atoms, 5×5×5 k-mesh): 24 s on 16 vCPUs (AMD EPYC).", "Our DFT code, r²SCAN DFPT Γ-point phonons, permittivity and Born charges with their ground state (8 atoms, 108 k-points, 500-point k-mesh for the density and further k-points of its own for the field's response): 48 s on 16 vCPUs (AMD EPYC).", "pydefect, finite-size charge corrections, 13 runs: 2 to 3 s each on 4 vCPUs (Intel Xeon), summing to 27 s.", "Its runs, timed or not, include those on the perfect crystal, and the semilocal search for the defect's structures."]}}